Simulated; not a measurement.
{"film": "amorphous In–Ga–Zn oxide (In:Ga:Zn = 1:2:1)", "defect": "one H in an oxygen vacancy", "method": "Plane-wave PAW DFT in VASP 6.6.1, with the potentials In_d, Ga_d_GW, Zn, O and H, at 450 eV, in a periodic amorphous cell of about 72 metal atoms, made self-consistent at the one k-point (¼, ¼, ¼). Each run begins with a rough one in PBEsol, which in a charged cell gives a BRMIX warning, as it starts from neutral atoms. Every run is a single point at a structure that r²SCAN relaxed in our DFT code, in a cell that a learned potential had quenched. A defect's structure is a minimum from a search about one site. It needn't be the lowest there, nor its charge the stable one. The cell has one defect for about 100 O, and a uniform background cancels any charge. Its O are matched to the perfect film's by the least movement, which also names any vacant site, and a distance from the defect is from the nearest of that site and its H. r²SCAN and LAK are meta-GGAs, and HSE06 is a screened hybrid. A hyperfine coupling, as ESR or ENDOR sees it, is between the cell's one unpaired electron and a nucleus, with the atoms at rest, scalar relativity and no spin–orbit coupling. It has an isotropic (Fermi contact) part and a dipolar one, and its principal values include both. The core's polarisation is included for O, and left out for the metals. The nuclear g-factors are 5.586 for ¹H, −0.758 for ¹⁷O, 1.231 for ¹¹⁵In, 1.344 for ⁶⁹Ga and 0.350 for ⁶⁷Zn, from PySCF's table. An atom's spin is that within its own sphere, so the atoms' spins add up to less than one, and H's small sphere holds only about 37% of a neutral H atom's. The spread is the share of the atoms over which the spin lies, by the participation ratio of their spins' sizes. The pattern's standard deviation is that in field of all the ESR lines together, resolved splittings included, from the couplings of all the cell's In, Ga and H, taken as those isotopes, over all directions, at a g of 2 and in a much greater field. It isn't one line's width, and where one nucleus gives most of it, ESR may see separate lines. In, Ga and Zn count as bonded to O within 2.65, 2.35 and 2.5 Å, and to H within 2.45, 2.2 and 2.25, and H to O within 1.3.", "film's_making": "The film is modelled by 8 cubic, periodic and stoichiometric cells of 171 atoms, with no surface and no hydrogen of their own. A learned potential cooled each from a melt, at 10 K/ps from 1,900 to 700 K, at no pressure. r²SCAN relaxed the cells to zero pressure, though a cube keeps a shear stress of about 1 GPa, and aged them: it put a vacancy (neutral, and +2) or a proton at each O, or a hydride beside each metal atom, relaxed, undid that and relaxed again, and kept any form that was over 0.04 eV lower with no O–O or metal–metal bond. A wider search can still find lower ones. A sputtered or ALD film isn't made so, and its structure may differ.", "known_errors": "Such a form is almost never the stable one, and many sites have none. Of about 2,100, 99% lay over the mean of the two neighbouring charges in HSE06, and a neutral H atom by 1.7 to 3.2 eV. In eight small radicals in r²SCAN, each element's largest principal values were on average within 3% of those of PySCF with all electrons. In another, whose spin lies in a p orbital of O, r²SCAN's isotropic part there was 50% too large, and HSE06's 4%. At a Zn with spin in its d shell, the core's term that is left out can exceed the isotropic coupling. In six defects' cells in r²SCAN, four k-points moved the largest isotropic coupling by at most 3%, though in three the gap closed, so a larger cell, which wasn't tried, might not hold the electron so. LAK's and HSE06's values are at r²SCAN's structure, and would differ at their own. No second code has repeated a film.", "lab_check": "Against the largest principal values at ten nuclei, of interstitial Zn in ZnSe, H in CaF₂, muonium in MgO and the radicals ZnH, GaO and InO, HSE06's median miss was 5%, with eight within 30%, which passes our bars of 15% and three quarters. r²SCAN's was 5%, and LAK's 6%. But the only Ga and In among them, in GaO and InO, were 46 and 68% too small in HSE06, 30 and 44% in r²SCAN, and 10 and 12% in LAK. We found no measured coupling of a vacancy, or in a film.", "series": "Hyperfine couplings: single H atoms in oxygen vacancies in amorphous In–Ga–Zn oxide (In:Ga:Zn = 1:2:1)", "cell": {"name": "cell 1, site 132", "atoms_with_no_defect": "In18 Ga36 Zn18 O99", "side_Å": 12.86, "film's_density_g/cm³": 5.66}, "charge": "0", "hydrogen_is": "H on metal", "metals_about_the_vacant_site_in_the_perfect_film": "InGa2Zn", "atoms_within_4_Å_of_the_defect_or_described_below,_by_their_numbers_in_this_cell,_xyz_in_Å": "the vacant site: 0.64 0.54 -0.42; H 170: 0.00 0.00 0.00; Ga 25: -1.24 0.87 0.52; Ga 20: 2.18 0.14 0.21; In 4: 0.72 -0.17 -2.11; O 100: 1.78 1.16 1.67; O 72: -1.02 2.47 -0.34; Zn 63: 0.67 2.98 -1.38; O 127: 0.13 -2.14 -1.54; O 142: -0.48 -1.03 2.45; O 113: -2.79 -0.02 -0.07; O 163: 2.41 -1.67 0.17; O 90: 0.80 1.85 -3.01; O 116: -1.32 1.46 2.27; O 143: -1.25 0.07 -2.73; Zn 56: 1.14 0.11 3.11; O 74: 2.62 3.15 -1.02; O 158: 3.96 0.83 0.12; Ga 46: -2.77 -0.51 -1.89; O 102: 2.39 -1.19 -2.89; Ga 29: -0.69 -2.79 2.03; Ga 18: 0.80 -3.53 -0.58; Zn 60: 3.42 2.17 1.59; O 136: 0.78 -3.62 1.21; Ga 43: -1.64 0.00 3.58; In 8: 2.21 -1.79 -4.85", "electrons": "one more than O²⁻, OH⁻, H⁻ and H₂ need", "spin's_spread": {"r²SCAN": 0.052, "LAK": 0.05, "HSE06": 0.048}, "atom_with_the_most_spin_in_its_sphere": {"r²SCAN": "Ga 20", "LAK": "Ga 20", "HSE06": "Ga 20"}, "nuclei,_which_are_any_H_and_the_atoms_with_the_most_spin_or_contact_density": [{"nucleus": "¹H of atom 170", "neighbours_(and_how_many_O_each_metal_has)": "Ga at 1.60 Å (3 O), Ga at 2.20 Å (3 O), In at 2.23 Å (4 O); nearest O at 2.65 and 2.69 Å", "spin_in_s,_p_and_d": {"r²SCAN": "0.031 0.003 0.000", "LAK": "0.027 0.003 0.000", "HSE06": "0.029 0.003 0.000"}, "isotropic_coupling_MHz": {"r²SCAN": 122, "LAK": 105, "HSE06": 114}, "principal_values_MHz": {"r²SCAN": [114, 115, 137], "LAK": [96, 98, 121], "HSE06": [105, 107, 130]}}, {"nucleus": "⁶⁹Ga of atom 20", "neighbours": "O at 1.82, 1.83 and 1.90 Å; H at 2.20 Å; nearest metal Zn at 2.74 Å", "from_the_defect_Å": 1.72, "in_the_perfect_film": "O at 1.81, 1.82, 1.84 and 1.91 Å; nearest metal Zn at 2.74 Å", "moved_from_there_Å": 0.29, "spin_in_s,_p_and_d": {"r²SCAN": "0.068 0.093 0.013", "LAK": "0.072 0.098 0.013", "HSE06": "0.070 0.097 0.014"}, "isotropic_coupling_MHz": {"r²SCAN": 1295, "LAK": 1359, "HSE06": 1309}, "principal_values_MHz": {"r²SCAN": [1229, 1234, 1422], "LAK": [1287, 1292, 1497], "HSE06": [1242, 1246, 1439]}}, {"nucleus": "¹¹⁵In of atom 4", "neighbours": "O at 2.09, 2.10, 2.13 and 2.22 Å; H at 2.23 Å; nearest metal Ga at 2.76 Å", "from_the_defect_Å": 1.84, "in_the_perfect_film": "O at 2.06, 2.07, 2.10, 2.12 and 2.23 Å; nearest metal Zn at 2.88 Å", "moved_from_there_Å": 0.29, "spin_in_s,_p_and_d": {"r²SCAN": "0.045 0.054 0.015", "LAK": "0.046 0.061 0.013", "HSE06": "0.054 0.057 0.015"}, "isotropic_coupling_MHz": {"r²SCAN": 1367, "LAK": 1305, "HSE06": 1470}, "principal_values_MHz": {"r²SCAN": [1300, 1304, 1496], "LAK": [1233, 1238, 1444], "HSE06": [1397, 1402, 1610]}}, {"nucleus": "⁶⁹Ga of atom 25", "neighbours": "O at 1.83, 1.85 and 1.89 Å; H at 1.60 Å; nearest metal Ga at 3.17 Å", "from_the_defect_Å": 1.6, "in_the_perfect_film": "O at 1.87, 1.88, 1.92, 1.93 and 2.17 Å; nearest metal Ga at 3.00 Å", "moved_from_there_Å": 0.24, "spin_in_s,_p_and_d": {"r²SCAN": "0.025 0.038 0.005", "LAK": "0.026 0.038 0.005", "HSE06": "0.026 0.039 0.005"}, "isotropic_coupling_MHz": {"r²SCAN": 483, "LAK": 479, "HSE06": 489}, "principal_values_MHz": {"r²SCAN": [457, 458, 534], "LAK": [454, 455, 529], "HSE06": [463, 463, 541]}}, {"nucleus": "¹⁷O of atom 163", "neighbours_(and_how_many_O_each_metal_has)": "Ga at 1.83 Å (3 O), Zn at 1.99 Å (4 O), In at 2.12 Å (5 O)", "from_the_defect_Å": 2.9, "in_the_perfect_film": "Ga at 1.81 Å (4 O), Zn at 1.97 Å (4 O), In at 2.12 Å (5 O)", "moved_from_there_Å": 0.06, "spin_in_s,_p_and_d": {"r²SCAN": "0.004 0.056 0.000", "LAK": "0.004 0.057 0.000", "HSE06": "0.004 0.053 0.000"}, "isotropic_coupling_MHz": {"r²SCAN": -37.5, "LAK": -40.1, "HSE06": -36.6}, "principal_values_MHz": {"r²SCAN": [-25.9, -26.4, -60.3], "LAK": [-28.9, -29.4, -62.1], "HSE06": [-25.2, -25.8, -58.8]}}, {"nucleus": "¹⁷O of atom 90", "neighbours_(and_how_many_O_each_metal_has)": "Zn at 1.93 Å (5 O), Zn at 1.99 Å (4 O), Zn at 2.02 Å (4 O), In at 2.22 Å (4 O)", "from_the_defect_Å": 2.91, "in_the_perfect_film": "Zn at 1.90 Å (4 O), Zn at 1.99 Å (4 O), Zn at 2.02 Å (5 O), In at 2.23 Å (5 O)", "moved_from_there_Å": 0.06, "spin_in_s,_p_and_d": {"r²SCAN": "0.004 0.048 0.000", "LAK": "0.004 0.049 0.000", "HSE06": "0.005 0.047 0.000"}, "isotropic_coupling_MHz": {"r²SCAN": -38.7, "LAK": -39.3, "HSE06": -38.4}, "principal_values_MHz": {"r²SCAN": [-29.3, -29.3, -57.6], "LAK": [-30.4, -30.5, -57.1], "HSE06": [-29.0, -29.1, -57.1]}}, {"nucleus": "¹¹⁵In of atom 8", "neighbours": "O at 2.05, 2.09, 2.21, 2.23 and 2.35 Å; nearest metal Ga at 2.97 Å", "from_the_defect_Å": 5.24, "in_the_perfect_film": "O at 2.06, 2.10, 2.17, 2.20 and 2.44 Å; nearest metal Ga at 2.95 Å", "moved_from_there_Å": 0.14, "spin_in_s,_p_and_d": {"r²SCAN": "0.005 0.003 0.000", "LAK": "0.005 0.003 0.000", "HSE06": "0.005 0.003 0.000"}, "isotropic_coupling_MHz": {"r²SCAN": 163, "LAK": 138, "HSE06": 143}, "principal_values_MHz": {"r²SCAN": [159, 160, 169], "LAK": [135, 135, 144], "HSE06": [140, 140, 149]}}], "ESR_pattern's_standard_deviation_mT": {"whole": {"r²SCAN": 152.0, "LAK": 146.9, "HSE06": 161.9}, "without_the_nucleus_that_adds_most": {"r²SCAN": 57.9, "LAK": 59.5, "HSE06": 57.9}}, "run_times": ["r²SCAN single point with spin, and hyperfine couplings, in VASP (171 atoms): 2,664 s on 16 vCPUs (AMD EPYC).", "LAK single point with spin, and hyperfine couplings, in VASP (171 atoms): 3,112 s on 16 vCPUs (AMD EPYC).", "HSE06 single point with spin, and hyperfine couplings, in VASP (171 atoms): 4,081 s on 32 vCPUs (Intel Xeon)."]}